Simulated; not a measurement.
{"formula": "Ba2ZnHfS5", "space_group": "Cmc2_1", "property": "phonon spectrum", "method": {"name": "harmonic phonons by finite displacements in r²SCAN+rVV10", "program": "The DFT code for the forces and phonopy 4.13 for the interpolation, with our own scripts for the force constants and sums", "known_error": "In our tests of r²SCAN on insulators without moments, the highest optical frequency at Γ, without any longitudinal shift, was typically 1.3% from the measured one (91 crystals) and the entropy at 298 K 1.2% (62), with nine in ten within about 6 and 4%, but one soft polar mode was 30% too low."}, "notes": ["The force constants are from frozen waves at 6 distinct wavevectors, on a superlattice that is at least 7 Å across.", "The LO–TO splitting is from Born charges and ε∞ found by perturbation theory with r²SCAN.", "The optical frequencies at Γ are without the shift of the longitudinal modes.", "On a superlattice under 10 Å across the displacements may be off by 5% or more, since it has few of the long waves on which they rest.", "The sums over the modes are given whether or not the crystal survives to each temperature, and leave out anharmonicity and thermal expansion.", "An instability between the calculated wavevectors could be missed, as could a weak one to a uniform strain.", "The Debye temperature is that of a Debye spectrum with the same mean frequency, and can lie far from the usual one, which rests on the sound waves.", "The dispersion's lines are in the reciprocal axes of the conventional cell, and run from Γ up to the wave that doubles the primitive cell. A point with * is interpolated, which is least sure for the lowest branches, and can make a real mode imaginary. At ζ = 0 the longitudinal modes have their shift for that direction. On a superlattice under 10 Å across, a low mode with * can be off by half or more, as one was in our test of HfVGe.", "Wavevectors q are in the reciprocal axes of the conventional cell. After ≡ comes the shortest equivalent one.", "The values leave out spin–orbit coupling.", "The remaining notes are on the crystal's structure and ground state.", "The gap in r²SCAN+rVV10 is typically 20 to 30% too narrow, by our tests."], "structure": {"cell": {"a": 3.94, "b": 17.849, "c": 12.592}, "sites": [["Ba", "4a", 0, 0.1128, 0], ["Ba", "4a", 0, 0.1273, 0.3781], ["Zn", "4a", 0, 0.443, 0.2429], ["Hf", "4a", 0, 0.2086, 0.6736], ["S", "4a", 0, 0.0627, 0.6437], ["S", "4a", 0, 0.2881, 0.0408], ["S", "4a", 0, 0.3063, 0.3105], ["S", "4a", 0, 0.3457, 0.6857], ["S", "4a", 0, 0.499, 0.4028]], "relaxed_in": "r²SCAN+rVV10", "starting_structure": "a calculated one from the Alexandria database"}, "values": {"has_imaginary_modes": false, "highest_frequency_cm-1": 353, "optical_frequencies_at_gamma_cm-1": [40, 44, 50, 52, 54, 64, 65, 76, 76, 78, 80, 80, 82, 87, 90, 92, 105, 107, 109, 126, 138, 150, 156, 186, 187, 194, 195, 201, 207, 208, 209, 217, 224, 226, 232, 235, 237, 245, 250, 259, 265, 275, 282, 288, 294, 295, 302, 329, 329, 334, 348], "highest_longitudinal_frequency_at_gamma_cm-1": 352, "frequencies_at_zone_boundary_cm-1": {"q = (1, 0, 0) ≡ (0, 1, 0)": [23, 36, 40, 42, 43, 50, 51, 60, 63, 68, 69, 70, 74, 75, 76, 82, 83, 89, 99, 106, 108, 111, 120, 137, 151, 156, 183, 186, 193, 194, 208, 208, 214, 221, 223, 227, 229, 232, 235, 239, 242, 248, 267, 270, 287, 288, 294, 295, 299, 309, 332, 332, 343, 353], "q = (0, 0, 1/2)": [27, 27, 31, 31, 49, 49, 54, 54, 60, 60, 70, 70, 79, 79, 86, 86, 87, 87, 96, 96, 114, 114, 134, 134, 153, 153, 188, 188, 194, 194, 206, 206, 207, 207, 220, 220, 234, 234, 242, 242, 253, 253, 263, 263, 284, 284, 294, 294, 298, 298, 330, 330, 345, 345], "q = (1, 0, 1/2) ≡ (0, 1, 1/2)": [35, 35, 38, 38, 46, 46, 57, 57, 62, 62, 72, 72, 74, 74, 85, 85, 87, 87, 94, 94, 110, 110, 130, 130, 154, 154, 184, 184, 194, 194, 208, 208, 216, 216, 225, 225, 234, 234, 235, 235, 248, 248, 267, 267, 288, 288, 295, 295, 303, 303, 332, 332, 348, 348], "q = (1/2, 1/2, 0)": [53, 54, 64, 65, 73, 74, 74, 79, 80, 81, 87, 87, 90, 90, 95, 99, 101, 110, 125, 126, 129, 132, 145, 146, 186, 187, 190, 191, 200, 201, 208, 209, 221, 225, 231, 232, 235, 237, 243, 246, 248, 252, 269, 271, 272, 273, 273, 274, 310, 317, 326, 326, 328, 336], "q = (1/2, 1/2, 1/2)": [53, 53, 65, 65, 74, 74, 76, 76, 81, 81, 88, 88, 91, 91, 93, 93, 105, 105, 126, 126, 134, 134, 143, 143, 187, 187, 192, 192, 199, 199, 208, 208, 223, 223, 231, 231, 236, 236, 247, 247, 248, 248, 271, 271, 272, 272, 274, 274, 313, 313, 326, 326, 333, 333]}, "dispersion_cm-1": {"(ζ, 0, 0)": {"ζ = 0": [0, 0, 0, 40, 44, 52, 54, 62, 64, 65, 76, 76, 78, 80, 82, 84, 87, 90, 92, 105, 107, 109, 126, 138, 156, 186, 187, 190, 195, 195, 201, 207, 209, 217, 224, 226, 231, 233, 237, 245, 250, 259, 265, 275, 277, 282, 288, 294, 302, 318, 329, 329, 334, 348], "ζ = 1/2*": [53, 54, 65, 65, 73, 73, 78, 78, 79, 80, 87, 88, 90, 91, 93, 99, 102, 110, 123, 127, 129, 132, 145, 146, 186, 187, 190, 191, 199, 203, 207, 209, 222, 224, 231, 232, 235, 238, 243, 245, 248, 252, 269, 270, 272, 273, 273, 274, 310, 317, 326, 327, 328, 336], "ζ = 1": [23, 36, 40, 42, 43, 50, 51, 60, 63, 68, 69, 70, 74, 75, 76, 82, 83, 89, 99, 106, 108, 111, 120, 137, 151, 156, 183, 186, 193, 194, 208, 208, 214, 221, 223, 227, 229, 232, 235, 239, 242, 248, 267, 270, 287, 288, 294, 295, 299, 309, 332, 332, 343, 353]}, "(0, ζ, 0)": {"ζ = 0": [0, 0, 0, 40, 44, 50, 53, 54, 64, 65, 76, 77, 80, 80, 80, 82, 87, 90, 94, 106, 107, 109, 126, 138, 150, 156, 186, 187, 194, 195, 207, 207, 209, 217, 223, 226, 229, 233, 235, 238, 245, 259, 261, 275, 277, 288, 294, 295, 298, 309, 329, 334, 341, 352], "ζ = 1/2*": [17, 23, 32, 40, 42, 50, 50, 55, 64, 65, 71, 75, 76, 78, 81, 83, 90, 92, 95, 99, 108, 110, 126, 137, 150, 156, 185, 187, 193, 194, 207, 208, 212, 218, 223, 225, 232, 233, 235, 236, 245, 251, 265, 271, 284, 288, 294, 295, 298, 309, 330, 333, 342, 353], "ζ = 1": [23, 36, 40, 42, 43, 50, 51, 60, 63, 68, 69, 70, 74, 75, 76, 82, 83, 89, 99, 106, 108, 111, 120, 137, 151, 156, 183, 186, 193, 194, 208, 208, 214, 221, 223, 227, 229, 232, 235, 239, 242, 248, 267, 270, 287, 288, 294, 295, 299, 309, 332, 332, 343, 353]}, "(0, 0, ζ)": {"ζ = 0": [0, 0, 0, 40, 46, 50, 52, 54, 64, 65, 76, 76, 78, 80, 82, 87, 88, 90, 92, 105, 107, 113, 129, 138, 150, 156, 187, 188, 194, 195, 201, 207, 207, 213, 217, 224, 233, 235, 237, 245, 250, 258, 259, 265, 282, 288, 294, 294, 295, 302, 329, 331, 343, 348], "ζ = 1/4*": [14, 18, 26, 38, 39, 51, 55, 60, 60, 65, 68, 76, 78, 79, 83, 86, 87, 89, 93, 102, 109, 116, 130, 137, 151, 155, 187, 188, 194, 195, 202, 207, 207, 211, 218, 222, 233, 235, 239, 244, 250, 256, 261, 264, 283, 287, 294, 295, 295, 301, 330, 331, 343, 347], "ζ = 1/2": [27, 27, 31, 31, 49, 49, 54, 54, 60, 60, 70, 70, 79, 79, 86, 86, 87, 87, 96, 96, 114, 114, 134, 134, 153, 153, 188, 188, 194, 194, 206, 206, 207, 207, 220, 220, 234, 234, 242, 242, 253, 253, 263, 263, 284, 284, 294, 294, 298, 298, 330, 330, 345, 345]}}, "density_of_states": {"bin_width_cm-1": 20, "percent_of_modes": [0, 1, 6, 12, 11, 7, 6, 1, 1, 9, 8, 9, 6, 7, 4, 4, 6, 1]}, "mean_frequency_cm-1": 177, "mean_frequency_by_element_cm-1": {"Ba": 93, "Zn": 138, "Hf": 104, "S": 233}, "debye_temperature_of_the_mean_frequency_K": 339, "widest_gap_cm-1": 0, "zero_point_energy_meV_per_atom": 32.9, "vibrational_free_energy_meV_per_atom": {"50 K": 32, "100 K": 28, "200 K": 8, "298 K": -22, "600 K": -157, "1000 K": -396}, "vibrational_entropy_J_per_K_mol_atoms": {"50 K": 4.4, "100 K": 12.2, "200 K": 25.0, "298 K": 33.9, "600 K": 50.7, "1000 K": 63.3}, "isochoric_heat_capacity_J_per_K_mol_atoms": {"50 K": 7.6, "100 K": 15.1, "200 K": 21.3, "298 K": 23.2, "600 K": 24.5, "1000 K": 24.8}, "isochoric_specific_heat_at_298_K_J_per_g_K": 0.307, "mean_on_site_force_constant_N_per_m": {"Ba": 85, "Zn": 105, "Hf": 157, "S": 111}, "rms_displacement_along_one_axis_at_298_K_Å": {"Ba": 0.103, "Zn": 0.121, "Hf": 0.093, "S": 0.096}, "rms_displacement_along_one_axis_at_0_K_Å": {"Ba": 0.04, "Zn": 0.051, "Hf": 0.035, "S": 0.052}, "rms_displacement_by_axis_at_298_K_Å": {"Ba": {"a": 0.087, "b": 0.107, "c": 0.112}, "Zn": {"a": 0.105, "b": 0.137, "c": 0.119}, "Hf": {"a": 0.092, "b": 0.091, "c": 0.097}, "S": {"a": 0.09, "b": 0.098, "c": 0.102}}}, "ground_state": {"method": "r²SCAN+rVV10", "program": "dft", "energy_above_hull_meV_per_atom": 33, "magnetic_order": "none"}, "notes_on_the_results": {"notes": ["The zone's boundary is listed only where a wave doubles the cell. The softest mode there has 56% of its kinetic energy on Ba, 26% on Hf and 16% on S, and moves the atoms mostly along c. Ba moves furthest.", "The spectrum has no gap wider than 6 cm⁻¹."]}, "run_times": {"this_property": ["r²SCAN+rVV10 single point, 145 runs: from 14 s (18 atoms, 80 k-points) to 54 s (36 atoms, 40 k-points) on 16 vCPUs, summing to 74 min.", "r²SCAN DFPT permittivity and Born charges with their ground state (18 atoms, 81 k-points, further k-points of its own for the field's response): 66 s on 16 vCPUs (AMD EPYC).", "phonopy, phonon spectrum and thermal properties from given force constants (18 atoms): 8 s on 4 vCPUs (Intel Xeon).", "phonopy, phonon density of states from given force constants (18 atoms): 3 s on 4 vCPUs (Intel Xeon).", "phonopy, phonon dispersion from given force constants (18 atoms): 2 s on 4 vCPUs (Intel Xeon).", "Together these used 20 vCPU-hours."]}}